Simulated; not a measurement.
{"formula": "C2H4N2O4", "space_group": "P-1", "property": "band gap", "method": {"name": "HSE06, without phonons or spin–orbit coupling, but for the values that name the coupling", "program": "dft", "known_error": "In our tests on crystals of molecules or rare-gas atoms, HSE06's gap was 2 to 4.6 eV narrower than our G₀W₀'s and 3.8 narrower than one measured band gap, though 0.3 above one edge of absorption."}, "notes": ["Coordinates of k are in the reciprocal axes of the conventional cell."], "structure": {"cell": {"a": 7.41, "b": 7.492, "c": 8.301, "alpha": 80.45, "beta": 89.43, "gamma": 79.12}, "sites": [["C", "2i", 0.2171, 0.0618, 0.4154], ["C", "2i", 0.263, 0.1325, 0.1324], ["C", "2i", 0.2316, 0.6496, 0.1512], ["C", "2i", 0.282, 0.4968, 0.4247], ["H", "2i", 0.0951, 0.6134, 0.5882], ["H", "2i", 0.1148, 0.1772, 0.1191], ["H", "2i", 0.1476, 0.7788, 0.0943], ["H", "2i", 0.1971, 0.5361, 0.0992], ["H", "2i", 0.3314, 0.2495, 0.1258], ["H", "2i", 0.3157, 0.0489, 0.0409], ["H", "2i", 0.3768, 0.6545, 0.1391], ["H", "2i", 0.3997, 0.83, 0.5436], ["O", "2i", 0.0906, 0.1904, 0.4147], ["O", "2i", 0.1025, 0.055, 0.7351], ["O", "2i", 0.1699, 0.4306, 0.8382], ["O", "2i", 0.1827, 0.6316, 0.3213], ["O", "2i", 0.3106, 0.0139, 0.2883], ["O", "2i", 0.3111, 0.8095, 0.8097], ["O", "2i", 0.388, 0.2661, 0.7186], ["O", "2i", 0.4125, 0.3854, 0.3933], ["N", "2i", 0.2046, 0.5108, 0.5769], ["N", "2i", 0.2293, 0.9358, 0.709], ["N", "2i", 0.2593, 0.3937, 0.7197], ["N", "2i", 0.2925, 0.9364, 0.5519]], "relaxed_in": "r²SCAN+rVV10", "starting_structure": "a measured one from the Crystallography Open Database"}, "values": {"band_gap_eV": 5.64, "gap_type": "indirect, but nearly direct", "valence_top_at": "zone-boundary point k = (0.5, 0, −0.5)", "conduction_bottom_at": "zone-boundary point k = (0.5, 0.5, 0.5)", "least_direct_gap_eV": 5.66, "least_direct_gap_at": "zone-boundary point k = (0, 0.5, 0.5)", "band_gap_with_spin_orbit_eV": 5.64}, "ground_state": {"method": "r²SCAN+rVV10", "program": "dft", "energy_above_hull_meV_per_atom": 475, "band_gap_eV": 4.19, "magnetic_order": "none"}, "notes_on_the_results": {"notes": ["Spin–orbit coupling doesn't change the gap in r²SCAN on this structure, and so is taken not to change HSE06's.", "The remaining notes are on the crystal's structure and ground state.", "Its volume ends 6% smaller than in the measured structure from which it began. The calculation leaves out thermal and zero-point expansion."]}, "run_times": {"this_property": ["HSE06 single point with band energies (48 atoms, 12 k-points, bands at 8 k-points): 23 s on 16 vCPUs (AMD EPYC).", "r²SCAN single point, 2 runs (48 atoms): 7 s (3×3×3 k-mesh) and 21 s (96 k-points) on 16 vCPUs.", "r²SCAN single point with band energies, 3 runs (48 atoms, 3×3×3 k-mesh): from 7 s (bands at 15 k-points) to 23 s (bands at 115 k-points) on 16 vCPUs (AMD EPYC), summing to 44 s.", "r²SCAN+SOC single point with band energies (48 atoms, 3×3×3 k-mesh, with a search for the band edges over many further k-points): 18 s on 16 vCPUs (AMD EPYC).", "Together these used 30 vCPU-minutes.", "Of these, the runs added for a study of the band edges with spin–orbit coupling (methods run: r²SCAN, r²SCAN+SOC) used 24 vCPU-minutes.", "A calculation may also rest on runs that weren't added for it."]}}